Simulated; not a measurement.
{"formula": "Sr2TiO3F2", "space_group": "P4/nmm", "property": "point defect", "of": {"defect": "F vacancy", "site": ["F", "2a", 0.75, 0.25, 0]}, "method": {"name": "r²SCAN supercell at one k-point, searched from several starting structures in PBEsol, corrected for its size, and set against HSE06's band edges", "program": "VASP 6.6.1, with our DFT code for the band edges and the permittivity, and pydefect 0.10.1 for the correction", "known_error": "Seven anion vacancies' levels were 0.6 eV from measured ones on average; formation energies were 0.5 eV off for Schottky and Frenkel pairs, nearly all in halides, and a like calculation of neutral oxygen vacancies was 0.8 eV off."}, "notes": ["The remaining notes are on the crystal's structure and ground state.", "The gap in r²SCAN is typically 20 to 30% too narrow, by our tests."], "caution": "Some of these results are doubtful; see the notes after them.", "structure": {"origin_choice": 2, "cell": {"a": 3.778, "c": 15.694}, "sites": [["Sr", "2c", 0.25, 0.25, 0.0967], ["Sr", "2c", 0.25, 0.25, 0.3966], ["Ti", "2c", 0.25, 0.25, 0.7372], ["O", "2c", 0.25, 0.25, 0.8484], ["O", "4f", 0.75, 0.25, 0.2948], ["F", "2a", 0.75, 0.25, 0], ["F", "2c", 0.25, 0.25, 0.5566]], "relaxed_in": "r²SCAN", "starting_structure": "a calculated one from the Materials Cloud three-dimensional crystals database, as copied in the data set Massive Atomic Diversity"}, "values": {"stable_charges": null, "transition_levels": null, "formation_energy_with_fermi_level_at_valence_band_top_eV": null, "formation_energy_with_fermi_level_in_mid_gap_eV": null}, "ground_state": {"method": "r²SCAN", "program": "our DFT code", "energy_above_hull_meV_per_atom": 75, "magnetic_order": "none"}, "notes_on_the_results": {"notes": ["Charges from +1 to −1 were calculated, in a supercell of 128 atoms whose images lie 10.7 Å apart. There, at one mean-value k-point, away from Γ, VASP relaxed six defect structures with PBEsol, and then, with r²SCAN, the best at each charge that the defect held. A relaxation stops, often at its first step in the second functional, once it is predicted to gain under 4 meV more in the first or 8 meV in the second, and that gain is counted. One that runs out of steps may have up to 50 meV left. The size correction (after Kumagai and Oba) uses a static permittivity of 10 to 22 by axis. Of two sites it is on the one that is lowest at a charge of +1, by 1.32 eV in PBEsol. Its other charges were started only there, and on another site its levels may differ.", "The band edges are HSE06's, by our DFT code, 4.0 eV apart. Aligned by the mean electrostatic potential, HSE06's valence-band top lies 0.73 eV below r²SCAN's, and its conduction-band bottom 0.52 eV above r²SCAN's, whose gap is 2.70 eV with the supercell's settings. Unless it is said below, a deep level stays put while those edges move, so its depth changes by that edge's shift.", "The defect's levels aren't settled, since at a charge of −1 a run didn't finish or didn't settle.", "The study goes on without counting those runs of the defect, so none of the numbers below is settled. That leaves no calculated state at a charge of −1, though one there may be stable. It may lie far lower, so any formation energy below may be far too high, and any charge beyond those that were calculated is a guess. As the Fermi level rises through the gap, the defect's charge goes from +1 to 0. (+1/0) lies 3.69 eV above the valence-band top and 0.27 eV below the conduction-band bottom: its electron traps itself on a single Ti (one with 5 O neighbours), though it is at the point of spreading. That comes from the closed shell's own orbital, counted from the band edge, which avoids the self-interaction that spreads such a carrier. This level moves with that edge, so HSE06's shift is no part of its depth.", "At a charge of +1, its 4 nearest Sr (at first 2.42 Å away) move about 0.2 Å outwards, and its 4 nearest F (at first 2.67 Å away) move about 0.25 Å inwards. At a charge of 0 the defect has the trapped electron. 60% of its orbital is on one Ti, with 6% on another Ti nearby. The first Ti's 5 bonds to O, of 1.77 to 1.95 Å, lengthen by 0.05 Å.", "Formation energy, not settled: −1.90 eV with the Fermi level in mid-gap (−3.88 eV at the valence-band top and −0.19 eV at the conduction-band bottom), under the conditions of growth that favour the defect most, with a chemical potential, counted from the element at 0 K, of −5.95 eV for F, in equilibrium with solid SrF₂ from the Materials Project, solid SrTiO₃ from the Materials Project, solid Ti₂O from the Materials Project and solid Sr₄Ti₃O₁₀ from the Materials Project. Under the conditions that favour it least, it costs 2.68 eV more. Where the energy is below zero, the defect would form until it had moved the Fermi level. These energies put the crystal 75 meV per atom above its competing phases of other formulas, so it is taken as level with them, which narrows the chemical potentials' range or fixes them.", "At a charge of 0 the defect can capture a hole from the valence-band top, which frees 3.69 eV. Its luminescence isn't settled, since its levels aren't, so these numbers are only for information. The atoms then move, by 2.1 amu^½ Å in mass-weighted distance, and give 1.08 eV to phonons, so the emission peaks at 2.61 eV. Of that relaxation, 0.33 eV is the correction for the cell's size, mostly for the ions' polarisation beyond it. The motion and its forces are only those within the cell. By the forces that set off that motion, the phonons' mean energy is 75 meV, and so the Huang–Rhys factor is 14. That makes the band 0.67 eV wide at half its height in the cold, and 0.71 eV at 300 K. The two states' parabolas cross 1.6 eV up, which is the classical barrier to capture without light. Any error in HSE06's gap passes into these energies.", "At a charge of −1 at least one starting structure didn't settle, or rearranged the whole cell, and is left out."]}, "run_times": {"this_property": ["Our DFT code, r²SCAN single point (16 atoms, 36 k-points): 7 s on 4 vCPUs (AMD EPYC).", "Our DFT code, HSE06 single point with band energies (16 atoms, 36 k-points, bands at 2 k-points): 45 s on 16 vCPUs (AMD EPYC).", "Our DFT code, r²SCAN single point with band energies (16 atoms, 98 k-points, bands at 4 k-points): 12 s on 4 vCPUs (AMD EPYC).", "Our DFT code, r²SCAN DFPT Γ-point phonons, permittivity and Born charges with their ground state (16 atoms, 36 k-points, further k-points of its own for the field's response): 26 s on 16 vCPUs (AMD EPYC).", "pydefect, finite-size charge corrections, 7 runs: 2 to 4 s each on 4 vCPUs, summing to 19 s.", "Its runs, timed or not, include those on the perfect crystal, and any on an element, but not those behind its hull of competing phases."]}}